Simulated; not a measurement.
{"formula": "Pd8ZnBi2", "space_group": "C2/m", "property": "plasma frequency and Fermi velocity", "method": {"name": "r²SCAN", "program": "The DFT code and BoltzTraP2 26.3.1", "known_error": "In our tests on 28 metals, its plasma frequencies missed the measured ones by 13% in the median and were mostly too high, most of all in the magnets Fe and FeSn, at 1.7 and 2.6 times the measured."}, "notes": ["BoltzTraP2 interpolated the bands from 2573 irreducible k-points. The sums over the Fermi surface are at 300 K, without spin–orbit coupling. The plasma frequency is Drude's, unscreened. All electrons are taken to have one mean free path λ, which isn't calculated. Correlations that make electrons heavier are left out."], "values": {"plasma_frequency_eV": 3.91, "rms_fermi_velocity_1e5_m_per_s": 4.81, "resistivity_times_mean_free_path_1e-16_ohm_m2": 16.5, "lowest_plasma_frequency_eV": 3.55, "highest_plasma_frequency_eV": 4.16, "resistivity_times_mean_free_path_along_best_axis_1e-16_ohm_m2": 15.1, "resistivity_times_mean_free_path_along_worst_axis_1e-16_ohm_m2": 19.5}, "structure": {"cell": {"a": 14.852, "b": 4.182, "c": 6.257, "beta": 107.62}, "sites": [["Pd", "4i", 0.0818, 0, 0.4401], ["Pd", "4i", 0.166, 0, 0.9225], ["Pd", "4i", 0.3533, 0, 0.8004], ["Pd", "4i", 0.4681, 0, 0.2465], ["Zn", "2a", 0, 0, 0], ["Bi", "4i", 0.2988, 0, 0.335]], "relaxed_in": "r²SCAN", "starting_structure": "a calculated one from the Alexandria database"}, "ground_state": {"method": "r²SCAN", "program": "dft", "energy_above_hull_meV_per_atom": 51, "magnetic_order": "none"}, "notes_on_the_results": {"notes": ["The plasma frequency is 4.16 eV at 23° from [101], 4.00 along b and 3.55 at 22° from [10−1], with a root mean square of 3.91. On their own k-mesh, these sums have 0.43 states per eV and atom at the Fermi level.", "The resistivity times λ is 15.1 × 10⁻¹⁶ Ω m² along b, 15.6 at 14° from [101] and 19.5 at 21° from c, with a harmonic mean of 16.5."]}, "run_times": {"this_property": ["r²SCAN single point with band energies, 9 runs (11 atoms, 240 k-points): from 12 s (bands at 121 k-points) to 31 s (bands at 858 k-points) on 16 vCPUs (AMD EPYC), summing to 3.6 min.", "BoltzTraP2, band interpolation and Boltzmann transport, 4 runs (11 atoms, 6 bands): from 6 s (121 irreducible k-points) to 32 s (2,573 irreducible k-points) on 4 vCPUs (Intel Xeon), summing to 54 s.", "Together these used 62 vCPU-minutes."]}}